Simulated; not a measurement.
{"formula": "VMo", "space_group": "Cmmm", "property": "plasma frequency and Fermi velocity", "method": {"name": "r²SCAN", "program": "The DFT code and BoltzTraP2 26.3.1", "known_error": "In our tests on 28 metals, its plasma frequencies missed the measured ones by 13% in the median and were mostly too high, most of all in the magnets Fe and FeSn, at 1.7 and 2.6 times the measured."}, "notes": ["BoltzTraP2 interpolated the bands from 1089 irreducible k-points. The sums over the Fermi surface are at 300 K, without spin–orbit coupling. The plasma frequency is Drude's, unscreened. All electrons are taken to have one mean free path λ, which isn't calculated. Correlations that make electrons heavier are left out."], "structure": {"cell": {"a": 3.071, "b": 4.44, "c": 4.224}, "sites": [["V", "2a", 0, 0, 0], ["Mo", "2c", 0.5, 0, 0.5]], "relaxed_in": "r²SCAN", "starting_structure": "a calculated one from the Materials Project"}, "values": {"plasma_frequency_eV": 7.38, "rms_fermi_velocity_1e5_m_per_s": 6.08, "resistivity_times_mean_free_path_1e-16_ohm_m2": 5.99, "lowest_plasma_frequency_eV": 6.91, "highest_plasma_frequency_eV": 7.85, "resistivity_times_mean_free_path_along_best_axis_1e-16_ohm_m2": 5.41, "resistivity_times_mean_free_path_along_worst_axis_1e-16_ohm_m2": 6.65}, "ground_state": {"method": "r²SCAN", "program": "dft", "energy_above_hull_meV_per_atom": 27, "magnetic_order": "none"}, "notes_on_the_results": {"notes": ["The plasma frequency is 7.85 eV along b, 7.33 along a and 6.91 along c, with a root mean square of 7.38. On their own k-mesh, these sums have 0.81 states per eV and atom at the Fermi level.", "The resistivity times λ is 5.41 × 10⁻¹⁶ Ω m² along b, 6.05 along a and 6.65 along c, with a harmonic mean of 5.99.", "The remaining notes are on the crystal's structure and ground state.", "The crystal lies 27 meV per atom above another structure of this formula, one from OQMD in space group Pm-3m."]}, "run_times": {"this_property": ["r²SCAN single point with band energies, 3 runs (2 atoms, 1,512 k-points): from 7 s (bands at 410 k-points) to 13 s (bands at 1,089 k-points) on 4 vCPUs (AMD EPYC), summing to 32 s.", "BoltzTraP2, band interpolation and Boltzmann transport, 2 runs (2 atoms, 4 bands): 11 s (410 irreducible k-points) and 13 s (1,089 irreducible k-points) on 4 vCPUs (Intel Xeon).", "Together these used 3.7 vCPU-minutes."]}}